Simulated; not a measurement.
{"formula": "AgAsO3", "space_group": "C2/c", "property": "orbital make-up of the electronic states", "method": {"name": "r²SCAN, with Löwdin's projections of the states", "program": "our DFT code", "known_error": "In our tests on 61 crystals, our DFT code and VASP agreed within 0.05 eV on a centre and 1 point on a share nine times in ten, but another choice of orbitals often changes a share by 10 to 60% of itself, and typically moves a centre by 0.1 eV, or by 0.3 for an early metal's d and 0.7 for a metal's p."}, "notes": ["Our DFT code projects the states on free atoms' orbitals, made orthogonal by Löwdin's method, and our own script averages over energy, so counts and shares are approximate.", "A shell's centre is the mean energy of the middle 80% of its filled states, over all its element's atoms, and its marks are the means around their 10% and 90% points. Its count includes its share of the bonds, so a formally empty shell has one too.", "What a shell has below the lowest energy that is counted, as in the 2s bands of N, O and F, is left out, so its count can be short.", "Energies are from the valence-band top, and states are counted down to −12 eV, or −17 for As 4s. A shell may have gaps between its marks, so its centre is a mean and needn't be a level. Weight in a distant band can pull a mark far out, and the centre too.", "The shares of the highest filled and the lowest empty state are means over any states that are degenerate with them. Those within 0.3 eV can differ, since a flatter band nearby can outweigh that state.", "The remaining notes are on the crystal's structure and ground state.", "r²SCAN puts Cu's and Ag's filled d levels too high, so such a compound's gap is typically 0.8 to 1.5 eV too narrow, and can close."], "caution": "Some of these results are doubtful; see the notes after them.", "values": {"filled_shells": {"Ag 4d": {"electrons_per_atom": 9.9, "centre_eV": -1.36, "lower_mark_eV": -3.2, "upper_mark_eV": -0.3}, "As 4s": {"electrons_per_atom": 0.6, "centre_eV": -10.06, "lower_mark_eV": -11.8, "upper_mark_eV": -5.8}, "As 4p": {"electrons_per_atom": 1.2, "centre_eV": -6.15, "lower_mark_eV": -9.2, "upper_mark_eV": -2.7}, "O 2p": {"electrons_per_atom": 5.0, "centre_eV": -4.01, "lower_mark_eV": -7.7, "upper_mark_eV": -1.5}}, "shares_within_0.3_eV_of_the_valence_band_top_percent": {"Ag 4d": 66, "O 2p": 30, "As 4p": 1, "the rest": 4}, "shares_within_0.3_eV_of_the_conduction_band_bottom_percent": {"As 4s": 19, "O 2p": 15, "Ag 4d": 4, "the rest": 61}, "shares_of_the_highest_filled_state_percent": {"Ag 4d": 62, "O 2p": 34, "the rest": 3}, "shares_of_the_lowest_empty_state_percent": {"As 4s": 19, "O 2p": 12, "Ag 4d": 5, "the rest": 64}}, "structure": {"cell": {"a": 10.897, "b": 10.509, "c": 5.085, "beta": 100.75}, "sites": [["Ag", "4e", 0, 0.1014, 0.25], ["Ag", "4e", 0, 0.7263, 0.25], ["As", "8f", 0.212, 0.4113, 0.2586], ["O", "8f", 0.1339, 0.0855, 0.6839], ["O", "8f", 0.135, 0.2807, 0.1542], ["O", "8f", 0.1529, 0.4601, 0.5439]], "relaxed_in": "r²SCAN", "starting_structure": "a calculated one from the Alexandria database"}, "ground_state": {"method": "r²SCAN", "program": "our DFT code", "energy_above_hull_meV_per_atom": 39, "magnetic_order": "none"}, "notes_on_the_results": {"notes": ["The rest of the states lies in shells that aren't named, such as most elements' outer s, or in no orbital, as between the atoms. At the conduction-band bottom it is so large that the named shells are a poor description. Most metals' empty p shells aren't projected on, so their neighbours' counts and shares take in part of that weight.", "The remaining notes are on the crystal's structure and ground state.", "The crystal lies 39 meV per atom above another structure of this formula, one from the Materials Project in space group R-3."]}, "run_times": {"this_property": ["Our DFT code, r²SCAN single point with density of states (20 atoms, 80 k-points, 704-point k-mesh for the density of states): 36 s on 16 vCPUs (AMD EPYC)."]}}